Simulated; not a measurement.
{"formula": "SrSnIrO6", "space_group": "P-31c", "property": "Mössbauer parameters", "of": {"nucleus": "193Ir"}, "method": {"name": "r²SCAN", "program": "dft", "known_error": "These runs use the DFT code's usual PAW data, as the ground state did."}, "notes": ["The hyperfine field rests on the calculated magnetic order, leaves out its orbital and dipolar parts, which can be as large, and isn't given as a value. It has hardly been tested at this nucleus, and may be several times off.", "Spin–orbit coupling is left out, which can move the gradients at and beside Sn and Ir. In our tests it moved some heavy elements' by next to nothing, and Bi's in Bi₂Se₃ by over half.", "The gradients are those of the magnetic state, whose order, uneven filling of the orbitals or slight distortion can give a site a gradient or an asymmetry that the structure's symmetry forbids.", "The gradient at Ir depends on how its open d shell is filled, which spin–orbit coupling, left out here, can change. In our tests on four salts of Fe with nearly degenerate d orbitals, the splittings were mostly 1.6 to 3 times too large.", "The remaining notes are on the crystal's structure and ground state.", "The magnetic orders were compared without spin–orbit coupling, which is strong on Ir, and can change which is lowest.", "r²SCAN can choose the wrong magnetic order, or give one to a crystal that really has none."], "caution": "The crystal's structure or ground state is in some doubt; see the notes after the results.", "values": {"sites": {"Ir": {"isomer_shift_mm_per_s": 0.88, "quadrupole_splitting_mm_per_s": 0.34, "Vzz_1e21_V_per_m2": 2.16, "asymmetry": 0.37, "Vzz_axis": "at 47° to its shortest bond (to O)", "contact_hyperfine_field_T": null}}}, "structure": {"cell": {"a": 5.324, "c": 10.636}, "sites": [["Sr", "2b", 0, 0, 0], ["Sn", "2c", "1/3", "2/3", 0.25], ["Ir", "2d", "2/3", "1/3", 0.25], ["O", "12i", 0.0195, 0.3833, 0.6477]], "relaxed_in": "r²SCAN", "starting_structure": "a calculated one from the Alexandria database"}, "ground_state": {"method": "r²SCAN", "program": "dft", "energy_above_hull_meV_per_atom": 29, "magnetic_order": "antiferromagnetic", "kind_of_order_is_decided_in_this_method": null}, "notes_on_the_results": {"notes": ["The parameters are for atoms at rest. Velocities are for the γ ray of 73 keV. The splitting has the sign of eQVzz, for the ground level's tabulated quadrupole moment Q of +751 mb (Stone, IAEA, INDC(NDS)-0833, 2021).", "At Ir the calculation gives a contact hyperfine field of size 87.3 T.", "By Löwdin's projections in the DFT code, Ir's d orbitals hold 6.53 electrons, and dxy + dx²−y² − (dxz + dyz)/2 − dz² is −0.01, with z along the axis of Vzz. These counts move charge from anions to cations, so they compare only between sites with like neighbours, and to about 0.03 electron. A positive imbalance makes Vzz more positive, but uneven p orbitals, which aren't counted, often outweigh it.", "The isomer shift is against Ir metal, from the density at the nucleus by a straight line that is fitted to the measured shifts of 7 sites. So few sites make the known error itself unsure, and five of them are complex ions, which we calculated in salts of our own choice.", "The remaining notes are on the crystal's structure and ground state.", "The magnetic order is undecided, since the states that were compared may fill their orbitals differently.", "Without a U, the gap in r²SCAN of a compound with moments on an open d shell can be several times too narrow.", "We don't give a verdict on whether the magnetic order is decided, which is in doubt."]}, "run_times": {"this_property": ["r²SCAN single point with electric field gradients (36 atoms, 72 k-points, spin-polarised): 73 s on 16 vCPUs (Intel Xeon).", "r²SCAN single point (36 atoms, 72 k-points, spin-polarised): 40 s on 16 vCPUs (AMD EPYC).", "Together these used 30 vCPU-minutes."]}}